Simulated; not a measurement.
{"formula": "Y5MgAg6", "space_group": "Immm", "property": "electric field gradients and quadrupole couplings", "method": {"name": "r²SCAN", "program": "dft", "known_error": "In our tests on 74 crystals, 83 quadrupole couplings of various elements lay typically 10% from the measured ones, and within 25% four times in five, though small ones can be far off."}, "notes": ["The gradients are for atoms at rest. Vzz is the tensor's principal value of largest size. A coupling is the size of eQVzz/h, for the isotope's tabulated quadrupole moment Q (Stone, IAEA, INDC(NDS)-0833, 2021). A site's number counts its element's sites in the structure's order."], "caution": "Some of these results are doubtful; see the notes after them.", "structure": {"cell": {"a": 5.067, "b": 7.161, "c": 15.212}, "sites": [["Y", "2a", 0, 0, 0], ["Y", "4i", 0, 0, 0.3351], ["Y", "4j", 0.5, 0, 0.1693], ["Mg", "2d", 0.5, 0, 0.5], ["Ag", "4h", 0, 0.2489, 0.5], ["Ag", "8l", 0, 0.256, 0.1617]], "relaxed_in": "r²SCAN", "starting_structure": "a calculated one from the Alexandria database"}, "values": {"sites": {"Y1": {"Vzz_1e21_V_per_m2": 0.64, "asymmetry": 0.03}, "Y2": {"Vzz_1e21_V_per_m2": 0.56, "asymmetry": 0.86}, "Y3": {"Vzz_1e21_V_per_m2": 0.67, "asymmetry": 0.02}, "Mg": {"Vzz_1e21_V_per_m2": -0.1, "asymmetry": 0.85, "Vzz_axis": "along a", "isotope": "25Mg", "quadrupole_coupling_size_MHz": 0.461, "highest_NQR_line_MHz": 0.125}, "Ag1": {"Vzz_1e21_V_per_m2": 1.39, "asymmetry": 0.22}, "Ag2": {"Vzz_1e21_V_per_m2": -1.33, "asymmetry": 0.01}}}, "ground_state": {"method": "r²SCAN", "program": "dft", "energy_above_hull_meV_per_atom": 23, "magnetic_order": "none"}, "notes_on_the_results": {"notes": ["At Mg, a coarser mesh of k-points changes the gradient by 25%.", "At Y1, Y2, Y3, Ag1 and Ag2, a coarser mesh of k-points may change the gradient by up to a quarter, or by 0.04 × 10²¹ V/m² where it is small.", "Where the asymmetry is near 1, Vzz's sign and axis say little."]}, "run_times": {"this_property": ["r²SCAN single point with electric field gradients, 2 runs (12 atoms): 14 s (320 k-points) and 19 s (648 k-points) on 16 vCPUs (AMD EPYC)."]}}